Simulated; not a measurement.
{"fragment": "MoO(HCl)NCl2", "formula": "MoHNOCl3", "face": "β-Mo₂N(001)", "about": "Part of a network of reactions for the thermal atomic layer deposition of Mo2N on itself. The slab was cut from the crystal at rev-vdW-DF2's lattice (a = 4.244, c = 7.987 Å), and is 10.3 Å thick, with its lowest 67% of atoms held and Mo and N outermost. In rev-vdW-DF2 it had the lowest surface energy of 12 endings with the film's own formula, of 8 low-index faces that aren't polar, each in its smallest cell. In rev-vdW-DF2's tests of this slab with Cl, CO and an adatom, a finer k-mesh than the energies' moved an energy of adsorption by up to 0.03 eV (1.3%), a wider cell (where the site was the same) by 0.01 eV (0.4%), and more held layers by 0.01 eV (0.6%), where the percentages are of those energies' mean size. In rev-vdW-DF2 3.5% of the bulk crystal's phonon modes are imaginary, down to 125i cm⁻¹, so it may distort, though this slab didn't. By that functional's static energies this ending would take up more N wherever the film is stable, so a lone fragment here binds to a face that would probably be partly covered. Vibrations are taken on a rigid slab, so by the reduced mass the stretch of a bond to one of its N, other than H's, can be a quarter or more too low. The film is taken to be this form of the crystal, though it may grow in another, or be amorphous.", "method": "Plane-wave PAW DFT. rev-vdW-DF2 made the structures and vibrations, from starts that learned potentials proposed, and r²SCAN+rVV10, optB88-vdW and RPBE are single points on those structures. optB88-vdW is close kin to rev-vdW-DF2, so their agreement shows little, and RPBE has no dispersion, so it binds large fragments too weakly. A star marks what is adsorbed. Each fragment is alone in its cell on a clean face, where a film that grows is crowded and rough. Energies are electronic, with no zero-point energy unless they say so. The slab is Mo72N36, with its lowest 72 atoms held, in a cell of 1.08 nm² by 27.5 Å, with a dipole correction. Its k-mesh is 2×2 shifted for structures and 3×3 shifted for energies, which are extrapolated from a Gaussian smearing of 0.2 eV. Each energy had a search for lower electronic states. rev-vdW-DF2's also tested for a magnet, and the other methods have spin only where it found one. Free molecules and solids were relaxed in rev-vdW-DF2 too, in cells and meshes of their own, and each method has one cutoff for them and the slab. Atoms count as bonded within 1.22 times the sum of their covalent radii plus 0.1 Å, and hollows of different stacking aren't told apart. Wavenumbers are with the slab held still, so by the reduced mass the stretch of a bond to one of its atoms is too low, by up to about half where that atom is much the lighter.", "search": "The learned potential PET-MAD relaxed 112 starts, which were made by docking it at random sites. It then tried 96 changes to the lowest. Another learned potential relaxed 144 more starts. DFT relaxed 3 of the proposed structures.", "known_errors": ["Against 9 binding energies of H, O and small molecules on Ru, Rh and Ir, derived from measurements, the mean absolute error was 0.33 eV (29% of the mean size) in rev-vdW-DF2, 0.49 (43%) in r²SCAN+rVV10, 0.33 (29%) in optB88-vdW and 0.29 (25%) in RPBE. In rev-vdW-DF2, all of them were too strong. RPBE's error is mostly that of NH₃ and two alkanes, which it binds too weakly or not at all. In rev-vdW-DF2, 7 differences between them of over 0.2 eV (0.61 on average) were 25% off, and 100% had the right sign. So rev-vdW-DF2 missed our pass mark (0.2 eV and 25%, with differences under 50% off and 85% right in sign). Trends between faces are barely tested. No measured case had a halogen, a precursor or a large ligand, or was on Mo or a compound.", "In all 26 whole reactions that were checked against tabulated enthalpies (of metal halides, carbonyls and RuO₄), all four methods put the way from the gaseous precursor to the film too far uphill, by a mean 1.6 to 1.9 eV a molecule (47% to 57% of the mean size). Their spread doesn't show this error, and how it's shared among the steps is unknown.", "A random 75 early fragments were searched again, about three times as hard and from another seed. In rev-vdW-DF2 that found a state over 0.1 eV lower (3% of a mean formation energy) in 6 of them, by at most 0.8 eV. The larger ones among them had had about 50 to 65 starts on PET-MAD, where later ones have 112."], "first_starts_that_became_something_else_on_PET-MAD": {"MoONCl2* + Cl* + H*": 26, "MoONCl3* + H*": 25, "MoONCl2* + HCl*": 8, "MoO(HCl)NCl* + Cl*": 7, "others": 34}, "formation_energy_eV": {"reaction": "Mo(solid) + 3 HCl(g) + NH3(g) + H2O(g) → MoO(HCl)NCl2* + 3.5 H2(g)", "rev-vdW-DF2": -4.78, "r²SCAN+rVV10": -5.18, "optB88-vdW": -5.17, "RPBE": -2.91, "range": "2.27 eV, 50% of their mean size (0.40 eV without RPBE)", "signs": "agree"}, "in_rev-vdW-DF2": {"bonded": "Mo to 4 Mo; Cl to 1 Mo (×2); N to 1 Mo; O to 1 Mo", "bonds_to_the_slab_Å": {"Mo1–Mo(s)": [2.69, 2.78, 2.97, 2.99], "Cl4–Mo(s)": [2.46], "Cl5–Mo(s)": [2.45], "N6–Mo(s)": [1.97], "O7–Mo(s)": [1.94]}, "own_bonds_Å": {"Mo1–Cl2": 2.87, "Cl2–H3": 1.31, "Mo1–Cl4": 2.5, "Mo1–Cl5": 2.67, "Mo1–N6": 1.78, "Mo1–O7": 1.93}, "bader_charge_e": -1.63, "bader_charges_e": {"Mo1": 1.46, "Cl2": -0.31, "H3": 0.35, "Cl4": -0.57, "Cl5": -0.6, "N6": -0.97, "O7": -0.99}, "work_function_eV": {"clean": 4.15, "with_it": 4.74}, "d_band_centre_of_the_bonded_atoms_when_clean_eV": -0.3, "largest_move_of_a_slab_atom_Å": 0.18, "wavenumbers_cm-1": "45 50 91 96 110 122 146 150 192 213 249 261 281 303 344 383 441 521 615 758 2583", "structure_Å": "Mo1 0.00 0.00 1.78; Cl2 -0.64 -0.58 4.52; H3 -1.45 -1.24 3.72; Cl4 1.60 1.87 2.21; Cl5 -1.80 1.93 2.21; N6 1.33 -1.19 1.83; O7 -1.50 -1.21 1.75; Mo(s) 1.44 1.65 -0.24; Mo(s) -1.51 -1.25 -0.18; Mo(s) -1.50 1.66 -0.21; Mo(s) 1.41 -1.27 -0.13"}, "doubts": ["Some of these results are doubtful; see the notes after them."], "notes_on_the_results": {"doubts": ["In DFT 2 of its 3 starts didn't stay whole, and the lowest of those became MoO(NH)Cl3*, so this minimum may be a high and short-lived one, whose energy is no guide to how strongly the face binds it."]}, "run_times": ["a search for a fragment's poses with the learned potential PET-MAD (115 atoms): 1,205 s on 16 vCPUs (AMD EPYC).", "relaxations with a learned potential, and not DFT (115 atoms): 37 s on one shared H100.", "rev-vdW-DF2 relaxation of a slab, 4 runs (108 to 115 atoms): 56 to 1,060 s each on 16 vCPUs (AMD EPYC, Intel Xeon).", "rev-vdW-DF2 single point on a slab, with a search for lower electronic states, 3 runs (108 to 115 atoms): 31 to 1,487 s each on 16 vCPUs (AMD EPYC, Intel Xeon).", "r²SCAN+rVV10 single point on a slab, with a search for lower electronic states, 2 runs (108 to 115 atoms): 227 to 394 s each on 16 vCPUs (AMD EPYC, Intel Xeon).", "optB88-vdW single point on a slab, with a search for lower electronic states, 2 runs (108 to 115 atoms): 95 to 140 s each on 16 vCPUs (Intel Xeon).", "RPBE single point on a slab, with a search for lower electronic states, 2 runs (108 to 115 atoms): 122 s each on 16 vCPUs (Intel Xeon).", "rev-vdW-DF2 force constants of an adsorbate by finite differences in the DFT code, 2 runs (115 atoms): 527 to 1,095 s each on 16 vCPUs (AMD EPYC, Intel Xeon)."]}